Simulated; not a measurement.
{"subject": "A step of wet etching: the Si–H bond of Si(OSiH₃)₃–H, attacked in water by water, helped by F⁻, with 3 further water molecules", "context": "The cluster is a free molecule that stands for one site of silicon's native oxide, with no lattice to hold it. The etchant is met in ammonium fluoride. Clusters and etchants are crossed systematically, so this needn't be a workable etch, and one step's rate isn't a film's etch rate.", "cluster_smiles": "[SiH3]O[Si:1](O[SiH3])(O[SiH3])[H:2]", "etchant_smiles": "[OH2:3].[F-]", "numbered_atoms": "1 is the centre, 2 leaves it, and 3 or an atom like it attacks. Protons on N, O, S and halogens are free to move, so the names are of the starting forms.", "total_charge": -1, "method": {"search": "A learned potential (OrbMol-v2), with a correction for the solvent that we fitted to DFT, searched at random for the complexes, intermediates and saddles, with protons passing directly or by way of the other molecules. It kept only paths on which the named etchant breaks the named bond, though a water may bind the centre too, and which leave the cluster's other bonds whole. So an attack by another of the molecules, on another bond or on a capping group may be faster. Most of that search ran on a quicker network that we taught to copy the potential, which then refined the lowest. All structures are closed shells, so no path by way of radicals, or of the solid's own electrons and holes, was searched.", "structures_and_vibrations": "B3LYP-D4 in PySCF, in a C-PCM continuum of water with SMD's radii (but at least 2 Å for metals), then converged the lowest candidates, followed each saddle downhill to both its ends by relaxations in short steps, and gave the vibrations, by differences of its forces. Its basis is def2-SVP on H to F, and def2-TZVP on heavier atoms without the main groups' f functions, with diffuse functions on N, chalcogens and halogens. Every structure, vibration and energy here is from DFT or beyond. ", "energies": "Final energies are single points by PySCF, in the def2-TZVPD basis with density fitting, in SMD's continuum of water at 25 °C, with SMD18's radii for Br and I and at least 2 Å for each metal. Elements past Kr have def2's scalar-relativistic core potentials, and there is no other relativity, no spin–orbit coupling and no counterpoise correction. The second continuum is C-PCM, with 1.2 times the van der Waals radii (1.32 Å for H, and at least 2.4 Å for metals) and no surface tensions. The values in a vacuum are on the same structures. There most ions with two or more negative charges don't bind their last electrons, which only the basis holds in. CCSD(T) is a composite estimate of its basis limit in a vacuum, with ωB97M-V's solvation energy added: Hartree–Fock in quadruple zeta, MP2's correlation extrapolated from triple and quadruple zeta (both by PySCF), and Psi4's DLPNO-CCSD(T) less its local MP2 in triple zeta, with its normal cut-offs, but for a tight one on pairs and looser ones on triples. The bases are jun-cc-pV(n+d)Z for H, B to F and Al to Cl, cc-pwCVnZ for the d block, and aug-cc-pwCVnZ less its highest diffuse shell for the heavier p block, with core potentials from Cu on. The d block's outer cores and the heavier p block's d shells are correlated, and other cores are frozen. On 14 small reactions of ours, the local approximation was 0.014 eV (0.6% of their mean size) from canonical CCSD(T) on average, and at most 0.04 eV (3%), and bound every complex a little too weakly.", "charges_and_bond_orders": "Charges, Wiberg's bond orders (both in intrinsic atomic orbitals) and frontier levels are ωB97M-V's in SMD. Atoms are numbered by their lines in that point's own structure, and angles are in degrees.", "free_energies": "A free energy adds to each method's energy the zero-point and thermal terms of a rigid rotor and harmonic oscillator, with Grimme's free-rotor entropy for soft modes, at 1 mol/L. Each state is the lowest arrangement that was found for it, with no symmetry number or entropy of conformers, so values are for one bond. Changes of conformer and of hydrogen bonds, the moves of protons away from an intermediate's centre or within the reactants' and products' complexes, and a metal's uptake of water are all taken to be fast.", "barriers_and_rates": "The barrier is the largest rise in free energy along the path, from the separate reactants, their complex, or any intermediate that is reached before that rise's top. B3LYP-D4, with estimated thermal terms, judges which minima off the path are so reached. But where such a minimum seemed deep enough to raise the barrier, and its way in lay within about 30 kJ/mol of that top, ωB97M-V at 25 °C settles it for all methods. Every method's barrier is along the path that is lowest by ωB97M-V, which needn't be its own lowest. Rates are Eyring's, with no tunnelling or recrossing. The continuum is that of pure water at 25 °C at every temperature, which is a rough stand-in for a hot or concentrated bath, and its own entropy is counted in the energy. Bringing molecules together costs a gas's entropy here, so a barrier from the separate reactants probably grows too fast with temperature, by roughly 15 kJ/mol in 100 K, and these rates give no reliable activation energy."}, "known_errors": "These calculations missed their check against measurements, in every method. On 31 measured rates of molecules in water, ωB97M-V's barriers are 13 kJ/mol (17%) off on average, which is over a hundredfold in rate. It orders 49 of 53 clearly different pairs of molecules' rates rightly, but its differences are about as far off as the measured ones are large. Against 19 etch rates of Si, Ge and their compounds, each taken as one site's barrier, it's 27 kJ/mol (30%) off, and orders only 16 of 21 clear pairs rightly, so it doesn't predict selectivities. Its 22 activation energies are 30 kJ/mol (51%) too low on average. No molecule tested an oxidation, fluoride's attack on Si, or any bond of Si or Ge but Si–O, and nothing tested HfO₂, ZrO₂, a low-k film or any III–V compound but AlN. For Si–Si and Si–H bonds, ωB97M-V's barriers are 4 kJ/mol (5%) off on average against five etch rates of silicon, in baths with no oxidant. Water's own path also runs in such a bath, so a barrier above water's doesn't mean that this etchant slows the step. In our own tests, three new searches in place of the one, with an earlier and less thorough way of following them up, moved 102 barriers by 4 kJ/mol (6%) on average, 13 of them by over 10, and by at most 26. Converging and vibrating the structures again in a triple-zeta basis on every atom moved 21 smaller cases' barriers by 1.2 kJ/mol (1.4%) on average, and by at most 4. The forces leave out the grid's response. Adding it, on a finer grid, moved 34 structures' free energies by 0.3 kJ/mol on average (0.4% of a typical barrier), and by at most 3.", "separate_reactants": {"about": "The zero of every level is the cluster alone at 1 mol/L, and the etchant together with its waters at 1 mol/L, each in the continuum. The etchant's waters are arranged as in a further search, for forms with fewer hydrogen bonds, whose softer vibrations lower the free energy. ", "cluster": {"centre": "Si3", "centre's_charge": 1.69, "centre's_neighbours": [{"atoms": "Si3–H11", "group": "H, which leaves", "length_ang": 1.463, "bond_order": 0.85, "charge": -0.19}, {"atoms": "Si3–O2", "group": "O(Si)", "length_ang": 1.627, "bond_order": 0.73, "charge": -1.02, "hydrogen_bonds_accepted": 0, "angle_from_the_leaving_atom": 109}, {"atoms": "Si3–O4", "group": "O(Si)", "length_ang": 1.628, "bond_order": 0.73, "charge": -1.02, "hydrogen_bonds_accepted": 0, "angle_from_the_leaving_atom": 109}, {"atoms": "Si3–O6", "group": "O(Si)", "length_ang": 1.628, "bond_order": 0.73, "charge": -1.02, "hydrogen_bonds_accepted": 0, "angle_from_the_leaving_atom": 109}], "highest_filled_eV": -10.949, "lowest_empty_eV": 0.882}, "etchant_with_its_waters": {"molecules": "F⁻ + 4 H₂O", "highest_filled_eV": -11.175, "imaginary_modes_counted_as_real_per_cm": ["52i", "10i"]}}, "mechanism": "associative: the centre takes a new group, and the bond breaks afterwards", "lowest_path_found": [{"point": "the reactants' complex", "molecules": "Si₄H₁₀O₃ + F⁻ + 4 H₂O", "free_energy_at_25_C_kJ_per_mol": {"ωB97M-V": 58.1, "PBE0-D3(BJ)": 57.0, "r²SCAN-D4": 51.3, "LC-ωPBE-D3(BJ)": 62.3, "ωB97M-V in C-PCM": 59.5}, "energy_without_thermal_terms_by_ωB97M-V_kJ_per_mol": -28.7, "centre": "Si3", "centre's_charge": 1.69, "centre's_neighbours": [{"atoms": "Si3–H8", "group": "H, which leaves", "length_ang": 1.468, "bond_order": 0.84, "charge": -0.2}, {"atoms": "Si3–O2", "group": "O(Si)", "length_ang": 1.632, "bond_order": 0.72, "charge": -1.01, "hydrogen_bonds_accepted": 1, "angle_from_the_leaving_atom": 110}, {"atoms": "Si3–O4", "group": "O(Si)", "length_ang": 1.632, "bond_order": 0.72, "charge": -1.01, "hydrogen_bonds_accepted": 1, "angle_from_the_leaving_atom": 110}, {"atoms": "Si3–O6", "group": "O(Si)", "length_ang": 1.621, "bond_order": 0.75, "charge": -1.01, "hydrogen_bonds_accepted": 0, "angle_from_the_leaving_atom": 111}], "imaginary_modes_counted_as_real_per_cm": ["16i"]}, {"point": "saddle 1", "what": "Between the two ends of its descents, Si3–O13 forms and H30 moves from O13 to F10.", "unstable_mode_per_cm": "111i", "that_mode_mostly_changes": ["F10–H30", "O13–H30", "Si3–O13"], "free_energy_at_25_C_kJ_per_mol": {"ωB97M-V": 84.0, "PBE0-D3(BJ)": 84.4, "r²SCAN-D4": 78.5, "LC-ωPBE-D3(BJ)": 84.9, "ωB97M-V in C-PCM": 82.7}, "energy_without_thermal_terms_by_ωB97M-V_kJ_per_mol": 7.4, "centre": "Si3", "centre's_charge": 1.61, "centre's_neighbours": [{"atoms": "Si3–H8", "group": "H, which leaves", "length_ang": 1.471, "bond_order": 0.83, "charge": -0.21}, {"atoms": "Si3–O2", "group": "O(Si)", "length_ang": 1.655, "bond_order": 0.69, "charge": -1.01, "hydrogen_bonds_accepted": 0, "angle_from_the_leaving_atom": 122}, {"atoms": "Si3–O4", "group": "O(Si)", "length_ang": 1.674, "bond_order": 0.67, "charge": -1.0, "hydrogen_bonds_accepted": 1, "angle_from_the_leaving_atom": 121}, {"atoms": "Si3–O6", "group": "O(Si)", "length_ang": 1.75, "bond_order": 0.55, "charge": -1.01, "hydrogen_bonds_accepted": 1, "angle_from_the_leaving_atom": 93}, {"atoms": "Si3–O13", "group": "OH₂", "length_ang": 1.961, "bond_order": 0.38, "charge": -0.73, "hydrogen_bonds_accepted": 1, "angle_from_the_leaving_atom": 82}], "other_changing_bonds": [{"atoms": "F10–H30", "length_ang": 1.21, "bond_order": 0.35}, {"atoms": "O13–H30", "length_ang": 1.147, "bond_order": 0.49}]}, {"point": "intermediate 1", "what": "an adduct", "molecules": "Si₄H₁₁O₄⁻ + HF + 3 H₂O", "free_energy_at_25_C_kJ_per_mol": {"ωB97M-V": 77.2, "PBE0-D3(BJ)": 77.4, "r²SCAN-D4": 66.9, "LC-ωPBE-D3(BJ)": 84.4, "ωB97M-V in C-PCM": 65.6}, "energy_without_thermal_terms_by_ωB97M-V_kJ_per_mol": -11.9, "centre": "Si3", "centre's_charge": 1.61, "centre's_neighbours": [{"atoms": "Si3–H8", "group": "H, which leaves", "length_ang": 1.481, "bond_order": 0.8, "charge": -0.25}, {"atoms": "Si3–O2", "group": "O(Si)", "length_ang": 1.677, "bond_order": 0.66, "charge": -1.01, "hydrogen_bonds_accepted": 0, "angle_from_the_leaving_atom": 122}, {"atoms": "Si3–O4", "group": "O(Si)", "length_ang": 1.899, "bond_order": 0.42, "charge": -0.94, "hydrogen_bonds_accepted": 1, "angle_from_the_leaving_atom": 86}, {"atoms": "Si3–O6", "group": "O(Si)", "length_ang": 1.743, "bond_order": 0.56, "charge": -1.03, "hydrogen_bonds_accepted": 0, "angle_from_the_leaving_atom": 93}, {"atoms": "Si3–O13", "group": "OH", "length_ang": 1.677, "bond_order": 0.7, "charge": -0.89, "hydrogen_bonds_accepted": 1, "angle_from_the_leaving_atom": 120}]}, {"point": "saddle 2", "what": "Between the two ends of its descents, Si3–H8 breaks and H30 moves from F10 to H8.", "unstable_mode_per_cm": "472i", "that_mode_mostly_changes": ["F10–H30", "H8–H30"], "free_energy_at_25_C_kJ_per_mol": {"ωB97M-V": 109.7, "PBE0-D3(BJ)": 104.7, "r²SCAN-D4": 86.6, "LC-ωPBE-D3(BJ)": 117.5, "ωB97M-V in C-PCM": 101.3}, "energy_without_thermal_terms_by_ωB97M-V_kJ_per_mol": 23.3, "centre": "Si3", "centre's_charge": 1.78, "centre's_neighbours": [{"atoms": "Si3–H8", "group": "H, which leaves", "length_ang": 1.727, "bond_order": 0.35, "charge": -0.28}, {"atoms": "Si3–O2", "group": "O(Si)", "length_ang": 1.678, "bond_order": 0.64, "charge": -1.0, "hydrogen_bonds_accepted": 1, "angle_from_the_leaving_atom": 85}, {"atoms": "Si3–O4", "group": "O(Si)", "length_ang": 1.665, "bond_order": 0.67, "charge": -1.02, "hydrogen_bonds_accepted": 0, "angle_from_the_leaving_atom": 81}, {"atoms": "Si3–O6", "group": "O(Si)", "length_ang": 1.713, "bond_order": 0.58, "charge": -1.02, "hydrogen_bonds_accepted": 0, "angle_from_the_leaving_atom": 176}, {"atoms": "Si3–O13", "group": "OH", "length_ang": 1.649, "bond_order": 0.76, "charge": -0.92, "hydrogen_bonds_accepted": 0, "angle_from_the_leaving_atom": 88}], "other_changing_bonds": [{"atoms": "H8–H30", "length_ang": 0.969, "bond_order": 0.42}, {"atoms": "F10–H30", "length_ang": 1.177, "bond_order": 0.38}]}, {"point": "the products' complex", "molecules": "Si₄H₁₀O₄ + F⁻ + H₂ + 3 H₂O", "free_energy_at_25_C_kJ_per_mol": {"ωB97M-V": -48.2, "PBE0-D3(BJ)": -41.9, "r²SCAN-D4": -59.0, "LC-ωPBE-D3(BJ)": -42.1, "ωB97M-V in C-PCM": -55.2}, "energy_without_thermal_terms_by_ωB97M-V_kJ_per_mol": -108.5, "centre": "Si3", "centre's_charge": 1.93, "centre's_neighbours": [{"atoms": "Si3–H8", "group": "H₂, which leaves", "length_ang": 3.682, "bond_order": 0, "charge": 0.0}, {"atoms": "Si3–O2", "group": "O(Si)", "length_ang": 1.624, "bond_order": 0.72, "charge": -1.01, "hydrogen_bonds_accepted": 0}, {"atoms": "Si3–O4", "group": "O(Si)", "length_ang": 1.623, "bond_order": 0.72, "charge": -1.01, "hydrogen_bonds_accepted": 0}, {"atoms": "Si3–O6", "group": "O(Si)", "length_ang": 1.642, "bond_order": 0.69, "charge": -1.01, "hydrogen_bonds_accepted": 1}, {"atoms": "Si3–O12", "group": "OH", "length_ang": 1.609, "bond_order": 0.83, "charge": -0.95, "hydrogen_bonds_accepted": 0}]}], "barrier": {"at_25_C_kJ_per_mol": {"ωB97M-V": 109.7, "PBE0-D3(BJ)": 104.7, "r²SCAN-D4": 86.6, "LC-ωPBE-D3(BJ)": 117.5, "ωB97M-V in C-PCM": 101.3}, "range_over_the_methods_kJ_per_mol": 30.9, "that_range_as_percent_of_ωB97M-V's_barrier": 28, "by_ωB97M-V_it_runs": "from the separate reactants to saddle 2", "its_parts_by_ωB97M-V_kJ_per_mol": {"energy_in_a_vacuum": -61.1, "the_continuum": 84.3, "zero_point_energy": 9.0, "thermal_enthalpy": -11.5, "minus_T_times_entropy": 89.0}, "the_same_rise_by_the_structures'_B3LYP-D4_kJ_per_mol": 125.1}, "rates": [{"celsius": 25, "barrier_by_ωB97M-V_kJ_per_mol": 109.7, "log10_of_the_rate_per_second_with_1_mol_per_L_of_etchant": {"ωB97M-V": -6.4, "PBE0-D3(BJ)": -5.5, "r²SCAN-D4": -2.4, "LC-ωPBE-D3(BJ)": -7.8, "ωB97M-V in C-PCM": -4.9}, "log10_of_the_dilute_rate_constant_from_the_separate_reactants_by_ωB97M-V_L_per_mol_s": -6.4}, {"celsius": 80, "barrier_by_ωB97M-V_kJ_per_mol": 124.3, "log10_of_the_rate_per_second_with_1_mol_per_L_of_etchant": {"ωB97M-V": -5.5, "PBE0-D3(BJ)": -4.8, "r²SCAN-D4": -2.1, "LC-ωPBE-D3(BJ)": -6.7, "ωB97M-V in C-PCM": -4.3}}], "net_reaction": {"about": "That bond's reaction with the neutral reagent, between separate molecules in the continuum with no explicit water, each at 1 mol/L but for water, which is pure. Against eight measured equilibria, ωB97M-V's net reactions are 28 kJ/mol (109%) too favourable for the four in which HF replaces a borate's OH, and 6 (47%) off on average for the rest.", "smiles": "O + [SiH3]O[SiH](O[SiH3])O[SiH3] >> O[Si](O[SiH3])(O[SiH3])O[SiH3] + [H][H]", "free_energy_at_25_C_kJ_per_mol": {"ωB97M-V": -85.3, "PBE0-D3(BJ)": -78.4, "r²SCAN-D4": -92.1, "LC-ωPBE-D3(BJ)": -81.6, "CCSD(T)": -84.3, "ωB97M-V in C-PCM": -93.2}, "energy_without_thermal_terms_by_ωB97M-V_kJ_per_mol": -74.0}, "other_saddles_or_held_points": {"about": "These are the structures' own B3LYP-D4 energies, with no thermal terms, above the reactants' complex. None is on the paths above.", "list": [{"between": ["intermediate 1", "a side reaction's product"], "is_a_saddle": true, "energy_kJ_per_mol": 92.2, "changing_bonds_ang": ["Si–H 2.12", "Si–H 1.88"]}, {"between": ["the products' complex", "an intermediate with the bond broken and a new group on the centre"], "is_a_saddle": true, "energy_kJ_per_mol": 99.1, "changing_bonds_ang": ["H–H 2.10", "F–H 0.95"]}, {"between": ["the products' complex", "a side reaction's product"], "is_a_saddle": true, "energy_kJ_per_mol": 101.3, "changing_bonds_ang": ["Si–H 2.31", "H–H 1.16", "O–H 1.11"]}]}, "starts_in_the_search": 8419, "series": ["Si–H, with SiH₃ or OSiH₃ on the centre, in which what changes is the number of OSiH₃ groups on the centre", "Si(OSiH₃)₃–H with each etchant"], "structures_ang": {"the separate cluster": ["Si 1.276 -0.475 -2.249", "O 0.045 0.480 -1.705", "Si -1.075 0.769 -0.561", "O -0.399 1.595 0.669", "Si 0.950 1.862 1.581", "O -1.669 -0.642 -0.009", "Si -1.509 -1.902 1.044", "H 1.302 -1.741 -1.478", "H 2.558 0.246 -2.074", "H 1.051 -0.760 -3.684", "H -2.163 1.560 -1.137", "H 2.108 1.162 0.973", "H 0.714 1.347 2.949", "H 1.207 3.319 1.628", "H -1.102 -3.111 0.291", "H -2.815 -2.134 1.702", "H -0.480 -1.574 2.061"], "the reactants' complex": ["Si -3.367 -0.298 -0.076", "O -1.868 0.415 -0.119", "Si -0.801 1.179 -1.091", "O 0.229 0.061 -1.685", "Si 1.721 -0.116 -2.391", "O 0.038 2.250 -0.209", "Si 0.053 3.334 1.038", "H -1.504 1.847 -2.193", "O -0.201 -0.594 2.103", "F 0.197 -2.982 1.218", "O 2.699 -2.337 0.687", "O 2.302 0.368 1.596", "O -0.873 -2.683 -1.136", "H -4.356 0.709 0.371", "H -3.726 -0.790 -1.426", "H -3.308 -1.414 0.891", "H 1.941 -1.561 -2.600", "H 1.734 0.600 -3.688", "H 2.759 0.449 -1.499", "H -0.725 4.535 0.654", "H -0.545 2.716 2.244", "H 1.461 3.703 1.295", "H -0.832 -0.201 1.477", "H -0.080 -1.535 1.780", "H 1.768 -2.629 0.873", "H 2.701 -1.399 0.967", "H 2.274 0.888 0.780", "H 1.362 0.096 1.763", "H -0.578 -1.794 -1.393", "H -0.475 -2.816 -0.232"], "saddle 1": ["Si 2.209 -0.825 1.949", "O 1.507 -0.261 0.583", "Si 0.141 0.304 -0.163", "O -1.253 -0.569 0.149", "Si -1.697 -2.095 -0.318", "O 0.484 -0.521 -1.668", "Si 1.792 -1.385 -2.156", "H 0.082 1.625 -0.807", "O 1.847 3.157 2.047", "F -1.829 3.103 1.187", "O -3.551 1.211 0.366", "O -1.352 0.230 -3.589", "O -0.255 1.367 1.437", "H 1.180 -1.154 2.967", "H 2.981 -2.046 1.618", "H 3.130 0.200 2.502", "H -2.163 -2.116 -1.725", "H -2.816 -2.494 0.567", "H -0.574 -3.046 -0.150", "H 1.545 -1.806 -3.558", "H 2.001 -2.602 -1.332", "H 3.035 -0.573 -2.121", "H 2.636 2.631 2.247", "H 1.148 2.493 1.861", "H -2.855 0.531 0.298", "H -3.042 2.001 0.660", "H -2.093 -0.382 -3.468", "H -0.690 -0.056 -2.918", "H -0.530 0.864 2.221", "H -1.018 2.214 1.315"], "intermediate 1": ["Si 2.660 0.020 -2.499", "O 1.919 0.339 -1.066", "Si 0.304 0.382 -0.619", "O 0.933 0.835 1.115", "Si 2.492 0.669 1.641", "O -0.238 0.027 -2.237", "Si -1.418 0.435 -3.271", "H -0.464 1.647 -0.546", "O -2.531 -0.242 2.826", "F -0.721 1.782 2.510", "O -0.341 -1.910 2.618", "O -3.091 -0.847 0.141", "O -0.363 -1.032 -0.014", "H 4.119 0.128 -2.247", "H 2.371 -1.350 -2.988", "H 2.293 1.003 -3.548", "H 3.416 1.652 1.027", "H 2.466 0.926 3.106", "H 3.011 -0.703 1.425", "H -2.124 1.675 -2.843", "H -2.433 -0.648 -3.388", "H -0.848 0.670 -4.625", "H -1.970 0.558 2.728", "H -2.843 -0.437 1.912", "H -1.136 -1.357 2.821", "H 0.333 -1.621 3.251", "H -2.128 -1.003 -0.018", "H -3.519 -1.700 -0.028", "H -0.195 -1.246 0.932", "H 0.044 1.351 1.882"], "saddle 2": ["Si -0.755 -0.936 2.467", "O -0.077 0.080 1.342", "Si 0.734 -0.328 -0.070", "O 2.363 -0.645 0.067", "Si 3.177 -2.075 0.209", "O 0.266 -1.975 -0.041", "Si -0.628 -2.985 -0.960", "H 1.313 1.299 -0.032", "O -1.309 2.629 1.240", "F 0.940 3.407 -0.179", "O -2.902 2.415 -0.993", "O -0.487 2.568 -2.386", "O 0.033 0.007 -1.524", "H 0.241 -1.897 2.991", "H -1.922 -1.667 1.919", "H -1.218 -0.060 3.570", "H 2.956 -2.956 -0.964", "H 2.800 -2.799 1.447", "H 4.618 -1.731 0.278", "H -0.038 -3.167 -2.311", "H -2.024 -2.500 -1.120", "H -0.666 -4.306 -0.282", "H -0.046 0.941 -1.833", "H -0.584 3.127 0.809", "H -2.405 2.451 -0.137", "H -3.252 1.513 -1.041", "H 0.034 3.052 -1.713", "H -1.396 2.548 -2.006", "H -0.917 1.735 1.343", "H 1.153 2.253 -0.091"], "the products' complex": ["Si 0.608 2.208 3.074", "O 0.099 0.846 2.299", "Si 0.065 -0.008 0.919", "O 1.309 0.408 -0.036", "Si 2.085 1.514 -0.974", "O -1.302 0.382 0.097", "Si -2.904 0.701 0.375", "H 3.456 0.418 2.287", "O -2.475 -2.441 -1.731", "F -0.253 -3.236 -0.497", "O -0.885 -0.161 -2.752", "O 0.104 -1.570 1.308", "O 1.081 -2.092 -2.413", "H 1.591 2.928 2.229", "H -0.562 3.080 3.330", "H 1.233 1.822 4.359", "H 2.562 0.843 -2.204", "H 1.160 2.618 -1.327", "H 3.241 2.057 -0.223", "H -3.526 -0.423 1.115", "H -3.028 1.946 1.170", "H -3.554 0.872 -0.942", "H -2.126 -1.657 -2.195", "H -1.685 -2.778 -1.239", "H -0.141 -0.807 -2.691", "H -0.990 0.168 -1.842", "H 3.139 -0.067 2.781", "H -0.042 -2.269 0.575", "H 0.606 -2.594 -1.693", "H 1.132 -2.706 -3.160"]}, "run_times": ["search by a learned potential (OrbMol-v2) plus a model of solvation (30 atoms): 588 s on 32 vCPUs (Intel Xeon).", "convergence of saddles, with the descents to their ends, by B3LYP-D4 in C-PCM water, in PySCF, 4 runs (30 atoms): 894 to 2,765 s each on 16 vCPUs (AMD EPYC).", "relaxation of the lowest candidates by B3LYP-D4 in C-PCM water, in PySCF, 3 runs (30 atoms): 569 to 671 s each on 16 vCPUs (AMD EPYC, Intel Xeon).", "vibrations by B3LYP-D4 in C-PCM water, in PySCF, 5 runs (30 atoms): 790 to 927 s each on 32 vCPUs (AMD EPYC).", "search by a learned potential (OrbMol-v2) plus a model of solvation, 3 runs (13 to 18 atoms): 213 to 417 s each on 16 vCPUs (AMD EPYC).", "relaxation of the lowest candidates by B3LYP-D4 in C-PCM water, in PySCF, 2 runs (17 to 18 atoms): 175 to 395 s each on 8 vCPUs (AMD EPYC).", "vibrations by B3LYP-D4 in C-PCM water, in PySCF, 2 runs (17 to 18 atoms): 191 to 315 s each on 16 vCPUs (AMD EPYC).", "relaxation of the lowest candidates by B3LYP-D4 in C-PCM water, in PySCF, 3 runs (2 to 13 atoms): 12 to 125 s each on 4 vCPUs (AMD EPYC).", "vibrations by B3LYP-D4 in C-PCM water, in PySCF, 3 runs (2 to 13 atoms): 4 to 176 s each on 4 vCPUs (AMD EPYC).", "search by a learned potential (OrbMol-v2) plus a model of solvation, 2 runs (2 to 3 atoms): 10 to 13 s each on 4 vCPUs (AMD EPYC).", "def2-TZVPD single points in PySCF, in four functionals in SMD water, and in ωB97M-V also in C-PCM and a vacuum, 5 runs (30 atoms): 549 to 754 s each on 8 vCPUs (AMD EPYC, Intel Xeon).", "def2-TZVPD single points in PySCF, in four functionals in SMD water, and in ωB97M-V also in C-PCM and a vacuum, 5 runs (2 to 18 atoms): 5 to 286 s each on 4 vCPUs (AMD EPYC)."]}